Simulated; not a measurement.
{"formula": "Ti2Pt3Al", "space_group": "Cmmm", "property": "magnetic moments under pressure", "method": {"name": "r²SCAN, from cells of slightly less and more volume with the shape and atoms relaxed, at 0 K", "program": "dft", "known_error": "In our tests of r²SCAN on three strongly magnetic metals, the net moment's fall with pressure was within 12% of the measured one in two of them, but three times too small in YFe₂, and in 29 crystals whose d ln m/d ln V was 1 or more, another meta-GGA found no magnetic order in half, and typically differed by a factor of two in the rest."}, "notes": ["The values leave out spin–orbit coupling.", "The remaining notes are on the crystal's structure and ground state.", "r²SCAN can give a metal moments that are too large, or that the real one lacks, and can choose the wrong order."], "caution": "Some of these results are doubtful; see the notes after them.", "values": {"log_moment_slope_with_log_volume": 4.14, "hydrostatic_bulk_modulus_GPa": 197}, "structure": {"cell": {"a": 4.032, "b": 12.127, "c": 7.415}, "sites": [["Ti", "2a", 0, 0, 0], ["Ti", "2d", 0, 0, 0.5], ["Ti", "4i", 0, 0.334, 0], ["Pt", "4l", 0, 0.5, 0.2584], ["Pt", "8n", 0, 0.166, 0.2643], ["Al", "4j", 0, 0.332, 0.5]], "relaxed_in": "r²SCAN", "starting_structure": "a calculated one from the Alexandria database"}, "ground_state": {"method": "r²SCAN", "program": "dft", "energy_above_hull_meV_per_atom": 41, "magnetic_order": "ferromagnetic", "kind_of_order_is_decided_in_this_method": false}, "notes_on_the_results": {"notes": ["Those differ slightly, which adds to the error of any difference between the runs, and can by itself fail a check.", "With 2% less and more volume (steps of 0.02 in ln V), and the shape and atoms relaxed, in the same magnetic order, the pressure changes by +4.13 and −3.75 GPa, which is a bulk modulus of 197 GPa. Each 1% of volume changes a by 0.45%, b by 0.46% and c by 0.09%.", "The integral of the spin density's size, which is 0.29 μB per atom, changes by −9.40% when squeezed and by +7.16% when stretched, so d ln m/d ln V is 4.14. The net moment changes by −0.158 and +0.119 μB per formula unit.", "The remaining notes are on the crystal's structure and ground state.", "The magnetic order is undecided, since the lowest states are too close to rank with confidence."]}, "run_times": {"this_property": ["r²SCAN relaxation in a fixed cell, 7 runs (12 atoms, 480 k-points, spin-polarised): from 51 s (2 steps) to 82 s (3 steps) on 16 vCPUs (Intel Xeon), summing to 7.8 min.", "r²SCAN relaxation in a fixed cell (12 atoms, 480 k-points, spin-polarised, 3 steps): 2.0 min on 16 vCPUs (Intel Xeon).", "Together these used 2.6 vCPU-hours."]}}